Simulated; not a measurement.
{"property": "core-level binding energies and their shifts (XPS)", "surface": "bare AlN(10-10)", "species": "WF6 (tungsten hexafluoride), after a reaction on the surface. It is split into F4W (bonded to the surface's Al and N) and 2 × F (bonded to the surface's Al). Within the adsorbate 2 W–F bonds opened. Within the slab 2 Al–N bonds opened and 2 Al–N bonds formed.", "structure_from": "r²SCAN+rVV10 in our DFT code relaxed it, after a search with a learned potential. That search was for the whole adsorbate and met this product on the way, so other products may lie lower, and the barrier to it wasn't calculated. In that functional it lies at -6.84 eV from the clean slab and the free adsorbate.", "series": ["Core levels of the products of the adsorption of compounds of W on bare AlN(10-10), changing the ligands", "Core levels of the products of the adsorption of the compounds MF6 on bare AlN(10-10), changing the central atom M", "Core levels of the products of the adsorption of WF6 on the bare nonpolar faces of hexagonal semiconductors, changing the compound", "Core levels of the products of the adsorption of WF6 on AlN(10-10), changing how the surface is ended"], "slab": "The slab was cut from the bulk crystal, with 4 bilayers and a bare, relaxed back. The lowest 2 are held. Here its cell has 48 Al, 48 N, W and 6 F in all, on 0.93 nm², which makes 1.08 of the added species per nm².", "definition": "A binding energy is the energy that takes one electron out of that atom's core shell, with the other electrons relaxed and the nuclei held, as in the main line of an X-ray photoelectron spectrum (XPS). It counts from the clean face's vacuum level, with the substrate's own lines held where they are on the clean face, as spectra are aligned in practice. A measured spectrum counts from the sample's Fermi level, and so lies several eV lower, so it's the distances between the lines here, the substrate's included, that compare with one. A shift is this line less the other, so that a positive one is a higher binding energy. Its initial-state part is the change in the depth of the shell's Kohn–Sham level without a hole, and its final-state part is the rest, which is negative where the hole is better screened. Satellites, multiplets and vibrations are left out.", "method": "Plane-wave PAW DFT in VASP 6.6.1, in r²SCAN, HSE06 and PBEsol, all on that one structure, with a cutoff of 450 eV, real-space projectors, Gaussian smearing of 0.05 eV, the Γ point, and the Coulomb kernel cut off across the vacuum. The PAW files are Al_GW, N_GW, W_sv_GW and F. Each energy is the difference of two self-consistent total energies, with and without the hole (ΔSCF). The hole is spherical and has no spin, and the rest of the core is frozen. The runs have no spin. The electron leaves the slab. Our own classical correction turns the thin slab, with a hole in every cell, into a thick solid with one hole. It treats the hole as a charge in a layered dielectric (after Komsa and Pasquarello, Phys. Rev. Lett. 110, 095505, 2013), whose permittivity is the slab's own answer to a field in r²SCAN. With a hole the bands' fillings are held, with few or no empty bands, so VASP's warnings of too few bands and of their order are expected. The energy is minimised until a step gains under 3 meV, or for at most 16 steps (twice, if those still gain over 30), in PBEsol from the ground state's orbitals, and then in each other functional from the last one's. That aims at the state which grows out of the ground state, though where the hole pulls an empty level down, electrons can drift into it. Charges are Bader's, from critic2, and count the hole's own. They're only a rough guide to a shift, since a hole makes its atom's basin swell, and the border between two atoms of one element moves easily. So a species' gain of Bader electrons overstates what the hole draws from the slab, most of all where its atom is bonded to the surface. A bond here is a distance within about 0.4 Å of the sum of two covalent radii.", "scale": "The calculation gives only differences, so each functional is made to match one measured line of each element, which no shift depends on: W 4f7/2 at 31.4 eV from the Fermi level in tungsten (as given by the X-Ray Data Booklet), with HSE06 made to match r²SCAN on a smaller cell of it; F 1s at 694.31 eV in HF gas (as given by Beach, 1985); Al 2p3/2 at 72.7 eV from the Fermi level in aluminium (as given by Preobrajenski et al., 2021), with HSE06 made to match r²SCAN on AlCl3 gas instead; N 1s at 405.52 eV in NH3 gas (as given by Jana and Herbert, 2023). ", "known_errors": "Our lab check was on OH, water and small molecules on oxides, half of them on TiO₂. r²SCAN missed 14 measured shifts between two lines of one element in one sample by 0.30 eV on average, or 11% of their mean size (HSE06 by 0.31 eV and PBEsol by 0.29 eV), and by 1.1 at most, and had the right sign in 14 of the 14 of 0.2 eV or more. It missed 4 distances between lines of unlike elements by 0.34 eV on average, or 0.16% (HSE06 by 0.26 eV and PBEsol by 0.53 eV), and by 0.5 at most. That met our own marks. It had no case like this one, with such a species on this sort of substrate, so these values' errors may be larger. A transition metal's own line in a compound is less sure: r²SCAN missed 6 measured shifts of Ti, Cr, Fe and Co between gases by 0.45 eV on average, or 18% (HSE06 by 0.30 eV). The scale of W and Al is set in a metallic crystal, and carries over to other materials less well. On such scales r²SCAN's binding energies of gases were off from measurements by -0.1 to +0.1 eV for Sn, -1.2 to -0.3 eV for Ti, -1.1 to -0.3 eV for Cr, +0.3 to +0.4 eV for Fe and +0.2 to +0.9 eV for Co (at most 0.3%), and no other element was tested. A distance between such a line and another element's has that error too, and shifts between like compounds should be surer. On the molecules by which we chose the PAW files, r²SCAN's shifts differed on average from those of all-electron PySCF, whose whole core relaxes, by 0.07 eV for W (1%; 4 molecules; 0.03 eV in the final-state part alone), 0.03 eV for F (3%; 8 molecules; 0.01 eV in the final-state part alone), 0.15 eV for Al (6%; 6 molecules; 0.09 eV in the final-state part alone) and 0.04 eV for N (1%; 8 molecules; 0.02 eV in the final-state part alone). In tests on a few insulators and semiconductors, a line moved by 0.03 eV on average and 0.16 at most with the holes twice as far apart, at the same coverage (21 holes, in PBEsol); by 0.03 eV on average and 0.10 at most with a thicker slab (9 holes, in PBEsol); by 0.01 eV on average and 0.08 at most with a finer k-mesh (15 holes, in PBEsol); by 0.03 eV on average and 0.13 at most with a cutoff of 600 eV and exact projectors (9 holes, in r²SCAN). Between our thin slabs of one compound, the distance of the substrate's own lines from each other varies by up to about 0.4 eV (0.7 in SrTiO₃). No shift of a surface species from a free molecule was checked against measurements, and such a one also has the error of the face's vacuum level. The lines are for this coverage, and include the field of the species in the other cells. In three PBEsol tests outside metals, a quarter of the coverage moved a line by 0.14 to 0.37 eV, or 14 to 27% of the species' change to the vacuum level. A line also depends on its structure: bonds 0.02 Å shorter moved one molecule's Hf 4f by 0.22 eV.", "substrate": {"about": "Its own lines are of a hole on one atom near the clean slab's middle, which is only 4 Å under its outermost atoms, moved by their initial-state shifts to the mean of that element's atoms there.", "binding_energy_eV": {"Al 2p3/2": {"r²SCAN": 77.53, "HSE06": 77.4, "PBEsol": 77.48}, "N 1s": {"r²SCAN": 401.11, "HSE06": 401.12, "PBEsol": 401.35}}, "electronic_permittivity_in_the_slab's_middle_in_r²SCAN": 4.3, "change_of_the_vacuum_level_from_the_clean_face's_in_r²SCAN_eV": 1.97}, "lines": [{"line": "W 4f7/2", "atom": "W1", "which_is": "W in F4W, bonded to 4 F, and to 2 N of the surface", "atoms_like_it_with_itself": 1, "bond_lengths_ang": {"F": [1.83, 1.87, 2.26, 2.26], "surface N": [1.85, 1.85]}, "height_over_the_clean_face's_outermost_heavy_atom_ang": 1.4, "doubt": "Its energy was slow to settle, probably as electrons drifted into a level that the hole pulls down. So every functional's value may include some or all of that transfer, and a measured line may be split, or lie higher. ", "binding_energy_eV": {"r²SCAN": 40.08, "HSE06": 40.33, "PBEsol": 39.71}, "shifts": [{"from": "free WF6's W bonded to 6 F", "eV": {"r²SCAN": -5.79, "HSE06": -6.11, "PBEsol": -5.47}, "initial-state_part_in_r²SCAN_eV": -3.45, "final-state_part_in_r²SCAN_eV": -2.34}], "in_r²SCAN": {"bader_charge_without_and_with_the_hole_e": [2.83, 2.61], "species'_gain_of_bader_electrons_with_the_hole": 0.85, "correction_for_the_hole's_images_already_included_eV": 3.41}}, {"line": "F 1s", "atom": "F2", "which_is": "F in F4W, bonded to W, and to Al of the surface", "atoms_like_it_with_itself": 2, "bond_lengths_ang": {"W": [2.26], "surface Al": [1.71]}, "height_over_the_clean_face's_outermost_heavy_atom_ang": 1.6, "binding_energy_eV": {"r²SCAN": 690.64, "HSE06": 690.5, "PBEsol": 690.62}, "shifts": [{"from": "free WF6's F bonded to W", "eV": {"r²SCAN": -2.76, "HSE06": -2.95, "PBEsol": -2.72}, "initial-state_part_in_r²SCAN_eV": -1.85, "final-state_part_in_r²SCAN_eV": -0.91}], "in_r²SCAN": {"bader_charge_without_and_with_the_hole_e": [-0.83, -0.05], "species'_gain_of_bader_electrons_with_the_hole": 0.24, "correction_for_the_hole's_images_already_included_eV": 3.5}}, {"line": "F 1s", "atom": "F3", "which_is": "F, bonded to Al of the surface", "atoms_like_it_with_itself": 2, "bond_lengths_ang": {"surface Al": [1.66]}, "height_over_the_clean_face's_outermost_heavy_atom_ang": 1.7, "binding_energy_eV": {"r²SCAN": 688.72, "HSE06": 688.54, "PBEsol": 688.78}, "shifts": [{"from": "free WF6's F bonded to W", "eV": {"r²SCAN": -4.68, "HSE06": -4.91, "PBEsol": -4.56}, "initial-state_part_in_r²SCAN_eV": -4.15, "final-state_part_in_r²SCAN_eV": -0.53}], "in_r²SCAN": {"bader_charge_without_and_with_the_hole_e": [-0.86, -0.01], "species'_gain_of_bader_electrons_with_the_hole": 0.11, "correction_for_the_hole's_images_already_included_eV": 3.56}}, {"line": "F 1s", "atom": "F4", "which_is": "F in F4W, bonded to W", "atoms_like_it_with_itself": 1, "bond_lengths_ang": {"W": [1.87]}, "height_over_the_clean_face's_outermost_heavy_atom_ang": 3.2, "binding_energy_eV": {"r²SCAN": 688.98, "HSE06": 688.88, "PBEsol": 689.08}, "shifts": [{"from": "free WF6's F bonded to W", "eV": {"r²SCAN": -4.42, "HSE06": -4.57, "PBEsol": -4.26}, "initial-state_part_in_r²SCAN_eV": -2.94, "final-state_part_in_r²SCAN_eV": -1.48}], "in_r²SCAN": {"bader_charge_without_and_with_the_hole_e": [-0.6, 0.06], "species'_gain_of_bader_electrons_with_the_hole": 0.48, "correction_for_the_hole's_images_already_included_eV": 3.78}}, {"line": "F 1s", "atom": "F5", "which_is": "F in F4W, bonded to W", "atoms_like_it_with_itself": 1, "bond_lengths_ang": {"W": [1.83]}, "height_over_the_clean_face's_outermost_heavy_atom_ang": 2.2, "binding_energy_eV": {"r²SCAN": 689.45, "HSE06": 689.31, "PBEsol": 689.55}, "shifts": [{"from": "free WF6's F bonded to W", "eV": {"r²SCAN": -3.95, "HSE06": -4.14, "PBEsol": -3.79}, "initial-state_part_in_r²SCAN_eV": -2.2, "final-state_part_in_r²SCAN_eV": -1.75}], "in_r²SCAN": {"bader_charge_without_and_with_the_hole_e": [-0.56, 0.05], "species'_gain_of_bader_electrons_with_the_hole": 0.42, "correction_for_the_hole's_images_already_included_eV": 3.58}}, {"line": "Al 2p3/2", "atom": "Al6", "which_is": "surface Al bonded to 3 N, and to F of the species", "atoms_like_it_with_itself": 2, "bond_lengths_ang": {"N": [1.88, 1.92, 1.95], "species F": [1.66]}, "height_over_the_clean_face's_outermost_heavy_atom_ang": 0.1, "binding_energy_eV": {"r²SCAN": 78.14, "HSE06": 78.03, "PBEsol": 78.05}, "shifts": [{"from": "the substrate's own line", "eV": {"r²SCAN": 0.6, "HSE06": 0.63, "PBEsol": 0.57}, "initial-state_part_in_r²SCAN_eV": 0.13, "final-state_part_in_r²SCAN_eV": 0.47}], "in_r²SCAN": {"bader_charge_without_and_with_the_hole_e": [2.44, 2.78], "correction_for_the_hole's_images_already_included_eV": 3.32}}, {"line": "Al 2p3/2", "atom": "Al7", "which_is": "surface Al bonded to 3 N, and to F of the species", "atoms_like_it_with_itself": 2, "bond_lengths_ang": {"N": [1.84, 1.85, 1.91], "species F": [1.71]}, "height_over_the_clean_face's_outermost_heavy_atom_ang": 0.1, "binding_energy_eV": {"r²SCAN": 78.51, "HSE06": 78.41, "PBEsol": 78.41}, "shifts": [{"from": "the substrate's own line", "eV": {"r²SCAN": 0.98, "HSE06": 1.01, "PBEsol": 0.93}, "initial-state_part_in_r²SCAN_eV": 0.58, "final-state_part_in_r²SCAN_eV": 0.4}], "in_r²SCAN": {"bader_charge_without_and_with_the_hole_e": [2.44, 2.79], "correction_for_the_hole's_images_already_included_eV": 3.3}}, {"line": "N 1s", "atom": "N8", "which_is": "surface N bonded to 2 Al, and to W of the species", "atoms_like_it_with_itself": 2, "bond_lengths_ang": {"Al": [1.9, 1.95], "species W": [1.85]}, "height_over_the_clean_face's_outermost_heavy_atom_ang": 0.2, "binding_energy_eV": {"r²SCAN": 401.89, "HSE06": 401.96, "PBEsol": 402.09}, "shifts": [{"from": "the substrate's own line", "eV": {"r²SCAN": 0.78, "HSE06": 0.84, "PBEsol": 0.73}, "initial-state_part_in_r²SCAN_eV": 0.98, "final-state_part_in_r²SCAN_eV": -0.2}], "in_r²SCAN": {"bader_charge_without_and_with_the_hole_e": [-1.7, -1.39], "correction_for_the_hole's_images_already_included_eV": 3.41}}, {"line": "N 1s", "atom": "N9", "which_is": "surface N bonded to 4 Al", "atoms_like_it_with_itself": 2, "bond_lengths_ang": {"Al": [1.85, 1.87, 1.88, 1.91]}, "height_over_the_clean_face's_outermost_heavy_atom_ang": -0.1, "binding_energy_eV": {"r²SCAN": 400.93, "HSE06": 400.93, "PBEsol": 401.19}, "shifts": [{"from": "the substrate's own line", "eV": {"r²SCAN": -0.18, "HSE06": -0.19, "PBEsol": -0.16}, "initial-state_part_in_r²SCAN_eV": -0.46, "final-state_part_in_r²SCAN_eV": 0.28}], "in_r²SCAN": {"bader_charge_without_and_with_the_hole_e": [-2.39, -1.75], "correction_for_the_hole's_images_already_included_eV": 3.29}}], "agreement_of_the_functionals": {"shifts_whose_sign_they_agree_on": 9, "shifts_whose_sign_they_disagree_on": 0, "their_mean_span": "0.24 eV, or 9% of the shifts' mean size"}, "clean_face's_top_atoms'_binding_energies_in_r²SCAN_eV": ["N bonded to 3 Al, 0.0 Å deep: 400.17", "Al bonded to 3 N, 0.2 Å deep: 78.31", "Al bonded to 4 N, 0.8 Å deep: 77.14", "N bonded to 4 Al, 0.8 Å deep: 401.69"], "structure": {"about": "In Å, with z along the outward normal. The atoms with lines are numbered, and the rest of the species and the slab's nearest atoms follow.", "cell_ang": [[10.556, 0.0, 0.0], [-4.685, 8.773, 0.0], [0.0, 0.0, 23.0]], "atoms": ["W1 0.00 0.00 0.00", "F2 2.01 -1.00 0.20", "F3 0.31 3.72 0.32", "F4 0.24 -0.45 1.80", "F5 -0.78 1.46 0.78", "Al6 -0.25 3.89 -1.24", "Al7 2.61 -1.59 -1.30", "N8 1.00 0.99 -1.19", "N9 -3.96 4.02 -1.47", "F -3.26 1.82 0.32", "F -0.29 -2.23 0.20", "Al -3.10 2.37 -1.24", "Al -0.13 -3.05 -1.30", "N 1.12 -2.10 -2.26", "Al -2.65 4.96 -2.38", "N 3.87 -0.58 -2.20", "N -1.38 -0.28 -1.19", "Al -5.57 3.50 -2.26", "N -1.14 5.53 -1.47", "Al -0.52 0.97 -2.34", "N 1.41 3.86 -2.21", "Al 2.29 2.16 -2.07", "N -1.40 2.62 -2.17", "Al 4.88 -2.20 -2.26", "N -3.99 0.97 -2.21", "N -1.67 -3.54 -2.20", "N -5.20 3.10 -4.06", "Al -3.36 -3.60 -1.51", "N -0.13 0.24 -3.99", "N -2.45 4.58 -4.16", "N -6.60 2.30 -1.37", "Al 1.18 4.36 -4.03", "Al -5.69 0.79 -1.51", "Al 0.78 -1.46 -3.96", "Al 3.50 -0.01 -3.99"]}, "run_times": ["the ground state of a slab in VASP, in PBEsol and then r²SCAN and then HSE06, with its answer to a field (103 atoms): 989 s on 16 vCPUs (AMD EPYC).", "a core hole of a slab in VASP, in PBEsol and then r²SCAN and then HSE06, 9 runs (103 atoms): 433 to 691 s each on 16 vCPUs (AMD EPYC)."]}